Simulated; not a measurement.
{"formula": "CaMoO4", "space_group": "I4_1/a", "property": "point defect", "of": {"defect": "Mn on Mo's site"}, "method": {"name": "DD-RSH-CAM supercell at one k-point, with the atoms relaxed from where r²SCAN left them after a search in PBEsol, and corrected for its size, with r²SCAN's changes of energy in a larger supercell of 144 atoms", "program": "VASP 6.6.1, with our DFT code for the band gap and the permittivities, and pydefect 0.10.1 for the correction", "known_error": "Only four levels of V to Ni in semiconductors were checked, which were 0.5 eV from measured ones on average and up to 1.2; those tests had no larger supercell and no relaxation in the hybrid."}, "notes": ["Charges from +1 to −3 were calculated, in a supercell of 60 atoms whose images lie 10.0 Å apart. There, at one mean-value k-point, away from Γ, VASP relaxed 23 defect structures with PBEsol, and then, with r²SCAN, the best at each charge that the defect held. A relaxation stops, often at its first step in the second functional, once it is predicted to gain under 4 meV more in the first or 8 meV in the second, and that gain is counted. One that runs out of steps may have up to 50 meV left. The size correction (after Kumagai and Oba) uses a static permittivity of 9.5 to 11.6 by axis.", "Only the nearest neighbours are listed, so longer bonds may be left out.", "The remaining notes are on the crystal's structure and ground state.", "In a wide-gap oxide of Ti, V, Nb, Ta, Mo or W, the gap in r²SCAN is typically 0 to 15% below the measured edge of absorption, by our tests."], "caution": "Some of these results are doubtful; see the notes after them.", "values": {"host_band_gap_eV": 6.81, "stable_charges": [1, 0, -1, -2], "further_charges_may_be_stable": true, "transition_levels": [{"charges": "+1/0", "above_valence_band_eV": 0.98, "below_conduction_band_eV": 5.82}, {"charges": "0/-1", "above_valence_band_eV": 2.04, "below_conduction_band_eV": 4.77}, {"charges": "-1/-2", "above_valence_band_eV": 4.31, "below_conduction_band_eV": 2.5}], "capture_of_a_carrier": {"charge_before": 0, "captures": "electron", "zero_phonon_line_eV": 4.77, "relaxation_energy_eV": 1.09, "mean_phonon_energy_meV": 79, "huang_rhys_factor": 13.7, "classical_barrier_to_nonradiative_capture_eV": 3.12, "emission_peak_if_radiative_eV": 3.68, "emission_width_at_300_K_eV": 0.72}}, "structure": {"origin_choice": 2, "cell": {"a": 5.226, "c": 11.382}, "sites": [["Ca", "4a", 0, 0.25, 0.125], ["Mo", "4b", 0, 0.25, 0.625], ["O", "16f", 0.1505, 0.0075, 0.7098]], "relaxed_in": "r²SCAN", "starting_structure": "a measured one from the Crystallography Open Database"}, "ground_state": {"method": "r²SCAN", "program": "our DFT code", "energy_above_hull_meV_per_atom": 0, "magnetic_order": "none"}, "notes_on_the_results": {"notes": ["VASP then relaxed the perfect cell and seven of the defect's structures in DD-RSH-CAM, on the same lattice. The perfect cell's atoms moved by up to 0.03 Å, which gained 0.96 eV, and the defect's structures were given the same moves beforehand. The valence-band top is the perfect cell's highest level, moved by r²SCAN's step from its k-point to the true top. The gap of 6.81 eV is DD-RSH-CAM's by our DFT code on r²SCAN's structure, plus the 0.38 eV by which relaxing widened it at the cell's k-point. DD-RSH-CAM's share of exact exchange falls from 100% at short range to 27% at long range, which is the inverse of the crystal's electronic permittivity, and is half way between at 0.3 Å. Where a band edge is made of d levels whose shell isn't full, DD-RSH-CAM's gap can be far too wide: by 1 to 3 eV in the monoxides from MnO to NiO (Liu et al., 2020, J. Phys.: Condens. Matter 32, 015502). In our tests it is 0.7 eV too wide in TiO₂, whose shell is empty, and in LiCoO₂, whose cobalt has no moment, it is 6.5 eV where HSE06 gives 4.2.", "With r²SCAN, VASP also relaxed the states that are stable or nearly so in a larger supercell, of 144 atoms whose images lie 12.5 Å apart, and corrected them likewise. That changed their energies by +0.02 eV at +1, 0.00 eV at 0 and +0.02 eV at −1. DD-RSH-CAM wasn't run in that cell, and its energies at those charges are given the same changes.", "As the Fermi level rises through the gap, the defect's charge goes from +1 to 0, then −1, then −2. (+1/0) lies 0.98 eV above the valence-band top and 5.82 eV below the conduction-band bottom. (0/−1) lies 2.04 eV above the valence-band top and 4.77 eV below the conduction-band bottom. (−1/−2) lies 4.31 eV above the valence-band top and 2.50 eV below the conduction-band bottom.", "Counting from the valence-band top, the study from r²SCAN's energies, in HSE06's gap of 4.9 eV, has (+1/0) at 1.61 eV; (0/−1) at 2.57 eV. That puts (+1/0) 3.27 eV and (0/−1) 2.31 eV below HSE06's conduction-band bottom.", "At a charge of +1, it has 4 O at 1.56 Å, where Mo had 4 O at 1.75 Å. At a charge of 0, with one unpaired electron and 66% of the atoms' spin on one Mn, it has 4 O at 1.64 Å, where Mo had 4 O at 1.75 Å. At a charge of −1, with two unpaired electrons and 81% of the atoms' spin on one Mn, it has 4 O at 1.69 Å, where Mo had 4 O at 1.75 Å. At a charge of −2, with five unpaired electrons and 79% of the atoms' spin on one Mn, it has 3 O at 1.82 to 1.89 Å, where Mo had 4 O at 1.75 Å (of which 1 O is now 2.24 Å away), and lies 0.3 Å off the site.", "At a charge of −3 the run of a structure that isn't among the stable ones in r²SCAN didn't finish soundly, and is left out.", "The defect's own relaxation in DD-RSH-CAM gained 0.05 eV at +1, 0.01 eV at 0, 0.03 eV at −1, 1.10 eV at −2 and 1.44 eV at −3.", "At a charge of 0 the defect can capture an electron from the conduction-band bottom, which frees 4.77 eV. The atoms then move, by 1.7 amu^½ Å in mass-weighted distance, and give 1.09 eV to phonons, so the emission peaks at 3.68 eV. Of that relaxation, 0.49 eV is the correction for the cell's size, mostly for the ions' polarisation beyond it. The motion and its forces are only those within the cell. By the forces that set off that motion, the phonons' mean energy is 79 meV, and so the Huang–Rhys factor is 14. That makes the band 0.69 eV wide at half its height in the cold, and 0.72 eV at 300 K. The two states' parabolas cross 3.1 eV up, which is the classical barrier to capture without light. Any error in DD-RSH-CAM's gap passes into these energies. Stiff modes rule the phonons' mean energy, so the Huang–Rhys factor is a lower bound. This isn't the light of a transition within Mn's own d or f shells, which wasn't calculated. This hybrid's light wasn't checked against measurement.", "Where Mn has a partly filled d or f shell, its levels are less sure, since its starting structures and spins come from semilocal functionals, and a hybrid too can misplace such a shell. At a charge of −3 a state with two unpaired electrons lay lowest in PBEsol, but had some of its charge in a band. So the one that was kept, with no unpaired electrons, may be an excited state, and that charge more stable than it seems.", "In the study in r²SCAN, the last electron at a charge of −2 is bound hardly more deeply, if at all, than one that traps itself in the perfect crystal, which gains 0.70 eV with its self-interaction avoided. So it may belong or pass to the host, and that charge may not be stable.", "The remaining notes are on the crystal's structure and ground state.", "Learned potentials relaxed some other structures of this formula and put them higher, and DFT didn't calculate them, so one may still be lower."]}, "run_times": {"this_property": ["Our DFT code, r²SCAN DFPT permittivity and Born charges with their ground state (12 atoms, 75 k-points, further k-points of its own for the field's response): 8 s on 16 vCPUs (AMD EPYC).", "Our DFT code, RPA@r²SCAN dielectric matrix at one q-point with its ground state (12 atoms, 9 k-points, 648 empty bands, 150 eV screening cutoff): 10 s on 16 vCPUs (AMD EPYC).", "Our DFT code, DD-RSH-CAM single point (12 atoms, 32 k-points): 19 s on 16 vCPUs (AMD EPYC).", "Our DFT code, DD-RSH-CAM's screened stand-in single point with band energies (12 atoms, 32 k-points, bands at 2 k-points): 29 s on 16 vCPUs (AMD EPYC).", "Our DFT code, r²SCAN single point (12 atoms, 75 k-points): 8 s on 4 vCPUs (AMD EPYC).", "Our DFT code, HSE06 single point with band energies (12 atoms, 32 k-points, bands at 2 k-points): 21 s on 16 vCPUs (AMD EPYC).", "Our DFT code, r²SCAN single point with band energies (12 atoms, 128 k-points, bands at 4 k-points): 6 s on 4 vCPUs (AMD EPYC).", "Our DFT code, r²SCAN DFPT Γ-point phonons, permittivity and Born charges with their ground state (12 atoms, 75 k-points, further k-points of its own for the field's response): 16 s on 16 vCPUs (AMD EPYC).", "pydefect, finite-size charge corrections, 35 runs: 2 to 4 s each on 4 vCPUs, summing to 82 s.", "Its runs, timed or not, include those on the perfect crystal, and the semilocal search for the defect's structures."]}}